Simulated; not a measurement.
{"formula": "ScH2Cl3", "space_group": "P6_3/mmc", "property": "electric field gradients and quadrupole couplings", "method": {"name": "r²SCAN+rVV10", "program": "dft", "known_error": "In our tests on 74 crystals, 83 quadrupole couplings of various elements lay typically 10% from the measured ones, and within 25% four times in five, though small ones can be far off."}, "notes": ["The gradients are for atoms at rest. Vzz is the tensor's principal value of largest size. A coupling is the size of eQVzz/h, for the isotope's tabulated quadrupole moment Q (Stone, IAEA, INDC(NDS)-0833, 2021).", "Our tests had no ²H.", "The remaining notes are on the crystal's structure and ground state.", "The gap of a halide in r²SCAN+rVV10 is typically 25 to 35% too narrow, by our tests."], "structure": {"cell": {"a": 6.985, "c": 6.376}, "sites": [["Sc", "2a", 0, 0, 0], ["H", "4f", "1/3", "2/3", 0.1916], ["Cl", "6h", 0.8414, 0.6828, 0.25]], "relaxed_in": "r²SCAN+rVV10", "starting_structure": "a calculated one from the Alexandria database"}, "values": {"sites": {"Sc": {"Vzz_1e21_V_per_m2": -1.76, "asymmetry": 0.0, "isotope": "45Sc", "quadrupole_coupling_size_MHz": 9.38, "highest_NQR_line_MHz": 2.01}, "H": {"Vzz_1e21_V_per_m2": 3.26, "asymmetry": 0.0, "isotope": "2H", "quadrupole_coupling_size_MHz": 0.225, "highest_NQR_line_MHz": 0.169}, "Cl": {"Vzz_1e21_V_per_m2": -6.98, "asymmetry": 0.11, "Vzz_axis": "at right angles to c", "isotope": "35Cl", "quadrupole_coupling_size_MHz": 13.8, "highest_NQR_line_MHz": 6.91}}}, "ground_state": {"method": "r²SCAN+rVV10", "program": "dft", "energy_above_hull_meV_per_atom": 62, "magnetic_order": "none"}, "notes_on_the_results": {"notes": ["Among the atoms of Cl, Vzz lies along 3 different directions.", "By Löwdin's projections, Cl's p orbital along the axis of Vzz holds 1.89 electrons, and the two across it 1.78 each on average. These counts move charge from anions to cations, so they compare only between sites with like neighbours, and to about 0.03 electron. In our tests an imbalance of under 0.2 electron followed the gradient poorly."]}, "run_times": {"this_property": ["r²SCAN+rVV10 single point with electric field gradients (12 atoms, 162 k-points): 16 s on 4 vCPUs (Intel Xeon).", "r²SCAN+rVV10 single point (12 atoms, 162 k-points): 26 s on 4 vCPUs (Intel Xeon).", "Together these used 2.8 vCPU-minutes."]}}